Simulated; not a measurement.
{"formula": "BiVO4", "space_group": "I4_1/a", "property": "the gap and the moments in a hybrid functional", "method": {"name": "a hybrid functional, starting from the crystal as relaxed in r²SCAN", "program": "dft", "settings": {"hybrid": "PBE0"}, "run_in": "PBE0", "as_run": ["The DFT code calculated the crystal as relaxed in r²SCAN, with no atom moved, in PBE0, which has 25% exact exchange at every range, with the rest of exchange and correlation from PBE."], "in_general": "Bands and any moments are made self-consistent in the hybrid from the ground state's magnetic order, with atoms held and without spin–orbit coupling. The less a crystal screens, the more exact exchange it needs. In our tests against 125 nonmagnetic solids' measured gaps, HSE06 was mostly nearer where PBE0 gave under 5 eV, which averaged 0.5 too wide. PBE0 was nearer above. Beyond 6.5 eV both fell short. The DFT code gives the levels and the moments, and our own scripts find the band edges among them.", "caveats": ["Spin–orbit coupling, which is left out, may narrow this gap. In our tests on 266 insulators with bismuth, pooled over methods from PBE and r²SCAN to hybrids and G₀W₀, it took 0.45 eV off the gap in the median, and up to 1.7."]}, "notes": ["The DFT code calculated the crystal as relaxed in r²SCAN, with no atom moved, in PBE0, which has 25% exact exchange at every range, with the rest of exchange and correlation from PBE."], "structure": {"origin_choice": 2, "cell": {"a": 5.121, "c": 11.624}, "sites": [["Bi", "4a", 0, 0.25, 0.125], ["V", "4b", 0, 0.25, 0.625], ["O", "16f", 0.1391, -0.001, 0.2963]], "relaxed_in": "r²SCAN", "starting_structure": "a calculated one from the Materials Project"}, "values": {"band_gap_by_PBE0_in_eV": 4.0}, "notes_on_the_results": {"notes": ["Band gap (PBE0): 4.00 eV, indirect, from a point near k = (0.32, 0.35, 0) to a point near k = (0.09, 0.5, 0). The least direct gap is 4.08 eV, at a point near k = (0.11, 0.46, 0). Spin–orbit coupling, which is left out, may narrow this gap. In our tests on 266 insulators with bismuth, pooled over methods from PBE and r²SCAN to hybrids and G₀W₀, it took 0.45 eV off the gap in the median, and up to 1.7. r²SCAN's own gap is 2.42 eV, and its least direct gap is 2.49 eV. Here k is in the reciprocal axes of the conventional cell."]}, "run_times": {"this_calculation": ["PBE0 single point with band energies (12 atoms, 75 k-points, bands at 7 k-points): 17 s on 16 vCPUs (AMD EPYC)."]}}